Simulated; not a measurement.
{"step": "H2* → 2 H*", "covered_by": "acac*, 4 in the cell, or 2.5 a nm²", "abbreviations": {"acac": "acetylacetonate, C5H7O2"}, "face": "Ru(0001)", "about": "Part of a network of reactions for the thermal atomic layer deposition of Ru on itself. The slab was cut from the crystal at rev-vdW-DF2's lattice (a = 2.711, c = 4.276 Å), and is 6.4 Å thick, with its lowest 50% of atoms held. In rev-vdW-DF2's tests of this slab with Cl, CO and an adatom, a finer k-mesh than the energies' moved an energy of adsorption by up to 0.01 eV (0.5%), a wider cell (where the site was the same) by 0.01 eV (0.6%), and more held layers by 0.07 eV (3.3%), where the percentages are of those energies' mean size.", "method": "Plane-wave PAW DFT in our DFT code. rev-vdW-DF2 made the structures and vibrations, from starts that learned potentials proposed, and r²SCAN+rVV10, optB88-vdW and RPBE are single points on those structures. optB88-vdW is close kin to rev-vdW-DF2, so their agreement shows little. RPBE has no dispersion, so it binds large fragments too weakly, to the slab and to each other. A star marks what is adsorbed. Energies are electronic, with no zero-point energy unless they say so. PET-MAD ran with D3 dispersion. The slab is Ru100, with its lowest 50 atoms held, in a cell of 1.59 nm² by 25 Å, with a dipole correction. Its k-mesh is 2×2 shifted for structures and 3×3 shifted for energies, which are extrapolated from a Gaussian smearing of 0.2 eV. Each energy had a search for lower electronic states. rev-vdW-DF2's also tested for a magnet, and the other methods have spin only where it found one. In a bond or a structure the slab's atoms are marked (s) and the layer's (l), and z is from the slab's highest atom under the layer alone. Atoms count as bonded within 1.22 times the sum of their covalent radii plus 0.1 Å, and hollows of different stacking aren't told apart. Wavenumbers are with the slab held still, so by the reduced mass the stretch of a bond to one of its atoms is too low, by up to about half where that atom is much the lighter. The layer is held still too, so the stretch of a heavy atom's bond to one of its light atoms can be several times too low. The layer's copies are spectators, and whatever the equation names is added to them. Every structure has that same count, which stay whole on the slab but are arranged anew, and its energy is taken against the layer alone, as its own search arranged it, which needn't be the lowest way. What is added can squeeze the spectators into the rest of a small cell, which can cost more than on a wide face at this coverage. Only a metal atom that is added, bare or in a complex, may bond to spectators, and not if one of its ligands is their like. Any other bond to one counts as another species, and so as another step. Whether such a layer would form, or last at a process's temperature, isn't tested here. Each reactant and product is at its lowest found, in a cell of its own with the whole layer. But H2* was sought by landing the free molecule, so a lower form may lie behind a barrier. A path may pass through such a form, and the values still count from the given one.", "the_layer_alone_in_rev-vdW-DF2": {"copies_by_their_bonds": {"C to 1 Ru (×2); O to 1 Ru (×2)": 2, "C to 1 Ru (×3); O to 1 Ru; O to 2 Ru": 1, "C to 1 Ru; H to 1 Ru (×2); O to 1 Ru (×2)": 1}}, "search": "The learned potential PET-MAD began 18 scans and 40 guesses with the bonds half made, tried tops in 64 further arrangements of the spectators, and refined the lowest. DFT tried 3 of its lowest paths, and a lower one may exist. Moves between sites, of the spectators too, are taken to be faster than the step.", "known_errors": ["Against 15 barriers of small molecules on Ru, Rh, Ir and NiAl, derived from measurements (three are those of functionals that match molecular beams, one of them RPBE), the mean absolute error was 0.41 eV (46% of the mean size) in rev-vdW-DF2, 0.50 (55%) in r²SCAN+rVV10, 0.35 (39%) in optB88-vdW and 0.16 (18%) in RPBE. On average rev-vdW-DF2 put the 7 from the gas 0.56 eV (77%) too low, the 5 splittings on the surface 0.29 eV (31%) too low and the 3 recombinations 0.28 eV (22%) too high. In rev-vdW-DF2, 29 differences between them of over 0.2 eV (0.87 on average) were 58% off, and 86% had the right sign. So rev-vdW-DF2 missed our pass mark (0.2 eV and 25%, with differences under 50% off and 85% right in sign). RPBE met it. Trends between faces are barely tested. No measured case had a halogen, a precursor or a large ligand, or was on Mo or a silicide.", "That check is of clean faces. Among spectators only two values were checked, water's binding among O on Ru and CO's barrier to burning among O on Rh (with 0.44 of a layer, against the measured 0.5), and the mean absolute error was 0.18 eV (20% of the mean size) in rev-vdW-DF2, 0.33 (37%) in r²SCAN+rVV10, 0.18 (21%) in optB88-vdW and 0.27 (30%) in RPBE. These are too few for a pass.", "A lower arrangement may exist. A fragment that is no step's reactant has seldom had such a start.", "Of 161 random states and tops on covered faces, a search twice as long from another seed found one lower by over 0.1 eV for 29 (18%), by 1.12 eV at most, and only a higher one for 25. It found one for 1 of the 2 that had none.", "In 14 random cases with no spin in the narrower cells, VASP's r²SCAN+rVV10 gave the saddles' heights over their two ends within 0.008 eV of this program's on average (1.0% of their mean size), and 0.04 eV at worst."], "outcome": "The top is a saddle that was converged on DFT's forces, with a negative curvature along its mode. DFT relaxations from its two sides gave the structures before and after it. Those could stop at 0.05 eV/Å, so either may be a shelf and no true minimum.", "top_above_the_reactants_eV": {"covered": {"rev-vdW-DF2": 0.01, "r²SCAN+rVV10": 0.01, "optB88-vdW": 0.03, "RPBE": 0.02, "range": "0.02 eV, of values near zero (0.02 eV without RPBE)"}, "clean": {"rev-vdW-DF2": 0.04, "r²SCAN+rVV10": 0.02, "optB88-vdW": 0.05, "RPBE": 0.04}}, "top_above_the_free_molecule_eV": {"covered": {"rev-vdW-DF2": -0.47, "r²SCAN+rVV10": -0.56, "optB88-vdW": -0.43, "RPBE": -0.45, "range": "0.13 eV, 27% of their mean size (0.13 eV without RPBE)", "signs": "agree"}, "clean": {"rev-vdW-DF2": -0.49, "r²SCAN+rVV10": -0.67, "optB88-vdW": -0.39, "RPBE": -0.25}}, "top_above_the_products_eV": {"covered": {"rev-vdW-DF2": 0.78, "r²SCAN+rVV10": 0.73, "optB88-vdW": 0.73, "RPBE": 0.62, "range": "0.16 eV, 22% of their mean size (0.05 eV without RPBE)"}, "clean": {"rev-vdW-DF2": 0.75, "r²SCAN+rVV10": 0.79, "optB88-vdW": 0.72, "RPBE": 0.7}}, "reaction_energy_eV": {"covered": {"rev-vdW-DF2": -0.78, "r²SCAN+rVV10": -0.73, "optB88-vdW": -0.71, "RPBE": -0.6, "range": "0.18 eV, 26% of their mean size (0.07 eV without RPBE)", "signs": "agree"}, "clean": {"rev-vdW-DF2": -0.71, "r²SCAN+rVV10": -0.77, "optB88-vdW": -0.67, "RPBE": -0.66}}, "rise_of_the_top_from_the_clean_face_eV": {"rev-vdW-DF2": 0.02, "r²SCAN+rVV10": 0.11, "optB88-vdW": -0.04, "RPBE": -0.2, "range": "0.31 eV, of values near zero (0.15 eV without RPBE)", "signs": "differ"}, "entrance": "PET-MAD pressed the molecule through the layer onto the slab and lifted it off in several ways, and DFT relaxed only the highest point of the lowest one or two, with the height of its centre held and springs that keep its bonds from stretching far, which can raise it. A point whose layer then moved by over 0.8 Å is passed over, so the easiest way in may be lower. It lay 6.3 Å from the slab, and at -0.01 eV against the free molecule in rev-vdW-DF2. So no clear barrier over the gas was seen, but the potential may hide one further in. The layer moved by up to 0.7 Å in that relaxation, so a point further in may lie higher.", "rates": {"about": "By transition-state theory, at kT/h over the highest in free energy of the top and the two sides, with no tunnelling, diffusion or count of equivalent paths. Where two fragments meet, a constant is per site, and is to be multiplied by both coverages. The adsorbate's atoms vibrate harmonically on a rigid slab, with imaginary modes and those under 50 cm⁻¹ raised to that, which understates the entropy of what is loosely bound. They leave out the layer's own vibrations and the entropy of its arrangements.", "°C": [200, 300, 400], "forward": {"rev-vdW-DF2_zero_point_change_to_the_top_eV": -0.06, "rev-vdW-DF2_prefactor_over_the_top_at_300_°C_per_s": "7.2e+12", "log10_rate_constant_per_s": {"rev-vdW-DF2": [13.0, 13.1, 13.1], "r²SCAN+rVV10": [13.0, 13.1, 13.1], "optB88-vdW": [13.0, 13.1, 13.1], "RPBE": [13.0, 13.1, 13.1], "range": [0.0, 0.0, 0.0], "range_without_RPBE": [0.0, 0.0, 0.0]}}, "backward": {"rev-vdW-DF2_zero_point_change_to_the_top_eV": -0.03, "rev-vdW-DF2_prefactor_over_the_top_at_300_°C_per_s": "2.7e+13", "log10_rate_constant_per_s": {"rev-vdW-DF2": [4.9, 6.6, 7.7], "r²SCAN+rVV10": [5.4, 7.0, 8.1], "optB88-vdW": [5.7, 7.2, 8.2], "RPBE": [6.7, 8.1, 9.0], "range": [1.8, 1.5, 1.3], "range_without_RPBE": [0.8, 0.6, 0.5]}}, "from_the_gas": {"about": "Of an ideal gas that is trapped at every collision, and then either leaves or takes this step, on 15 sites a nm². It assumes a free way to where the path begins, which may be a ready hole in the layer, so the real chance may be orders of magnitude lower.", "collisions_per_site_and_s_at_10_Pa": [57000.0, 52000.0, 48000.0], "log10_chance_per_collision_if_the_way_in_is_free": {"rev-vdW-DF2": [0.0, 0.0, 0.0], "r²SCAN+rVV10": [0.0, 0.0, 0.0], "optB88-vdW": [0.0, 0.0, 0.0], "RPBE": [0.0, 0.0, 0.0], "range": [0.0, 0.0, 0.0], "range_without_RPBE": [0.0, 0.0, 0.0]}}}, "in_rev-vdW-DF2": {"apart": {"H2*": "H to 1 Ru (×2)", "H*": "H to 3 Ru"}, "along_the_path": {"before": {"eV_against_the_top_on_the_structures_mesh": -0.01, "parting_H1–H2_Å": 0.92, "bonded": "H to 1 Ru (×2)"}, "top": {"eV_against_the_top_on_the_structures_mesh": 0.0, "parting_H1–H2_Å": 1.05, "bonded": "H to 1 Ru (×2)"}, "after": {"eV_against_the_top_on_the_structures_mesh": -0.49, "parting_H1–H2_Å": 2.16, "bonded": "H to 1 Ru; H to 3 Ru"}}, "at_the_top": {"bonds_to_the_slab_Å": {"H1–Ru(s)": [1.69], "H2–Ru(s)": [1.69]}, "bader_charge_e": -0.12, "bader_charges_e": {"H1": -0.07, "H2": -0.05}, "work_function_eV": {"the_layer_alone": 3.63, "with_it": 3.52}, "wavenumbers_cm-1": "519i 263 395 463 1817 1868", "to_the_nearest_spectators_Å": ["H1–H(l) 2.39", "H1–H(l) 2.47", "H2–H(l) 2.55"], "structure_Å": "H1 0.00 0.00 1.59; H2 0.54 -0.88 1.37; Ru(s) 0.06 -0.17 -0.09; H(l) -1.60 -1.52 2.51; H(l) -0.79 2.33 1.77; H(l) 2.76 -0.41 2.55"}}, "notes": ["Some of the clean face's values are from a cell of another width."], "doubts": ["Some of these results are doubtful; see the notes after them."], "notes_on_the_results": {"doubts": ["On PET-MAD 9 of 40 starts of H2* on the clean face broke up, so it may split as it lands. Its state is only the lowest that stayed whole."]}, "run_times": ["a search for a fragment's layers with the learned potential PET-MAD (226 atoms): 8,138 s on 16 vCPUs (AMD EPYC).", "anneals by molecular dynamics, and relaxations with a learned potential, and not DFT (156 atoms): 108 s on one shared H100.", "relaxations with a learned potential, and not DFT (156 atoms): 3 s on one shared H100.", "rev-vdW-DF2 relaxation of a slab in our DFT code, 4 runs (156 atoms): 301 to 1,219 s each on 16 vCPUs (AMD EPYC).", "a run of our DFT code that needed more memory (156 atoms): 382 s on 16 vCPUs (AMD EPYC).", "rev-vdW-DF2 single point on a slab in our DFT code, with a search for lower electronic states (156 atoms): 546 s on 32 vCPUs (AMD EPYC).", "a search for a fragment's poses with the learned potential PET-MAD (102 atoms): 235 s on 16 vCPUs (AMD EPYC).", "a search for a step's saddles with the learned potential PET-MAD, 2 runs (102 to 158 atoms): 951 to 1,545 s each on 16 vCPUs (AMD EPYC).", "a search for a fragment's poses among spectators with the learned potential PET-MAD (158 atoms): 1,285 s on 16 vCPUs (AMD EPYC).", "rev-vdW-DF2 search for a saddle and its ends in our DFT code, with the learned potential PET-MAD choosing the steps (158 atoms): 2,842 s on 16 vCPUs (AMD EPYC).", "rev-vdW-DF2 single point on a slab in our DFT code, with a search for lower electronic states, 3 runs (156 to 158 atoms): 96 to 1,074 s each on 16 vCPUs (AMD EPYC).", "r²SCAN+rVV10 single point on a slab in our DFT code, with a search for lower electronic states, 2 runs (156 to 158 atoms): 575 to 1,047 s each on 16 vCPUs (AMD EPYC, Intel Xeon).", "optB88-vdW single point on a slab in our DFT code, with a search for lower electronic states, 2 runs (156 to 158 atoms): 174 to 256 s each on 16 vCPUs (AMD EPYC, Intel Xeon).", "RPBE single point on a slab in our DFT code, with a search for lower electronic states, 2 runs (156 to 158 atoms): 118 to 143 s each on 16 vCPUs (AMD EPYC).", "rev-vdW-DF2 force constants of an adsorbate by finite differences in our DFT code (158 atoms): 547 s on 16 vCPUs (AMD EPYC)."]}